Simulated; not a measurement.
{"formula": "SrMo0.5Ru0.5O3", "space_group": "Pm-3m", "property": "random alloy", "of": {"alloy": "SrMo1-xRuxO3", "x": 0.5}, "method": {"name": "r²SCAN+U (U = 2.7 eV on Mo) on a special quasirandom cell of 80 atoms, at 0 K and without the entropy of mixing; the gap is HSE06's without spin–orbit coupling, from that cell's highest filled level to its lowest empty one", "program": "The DFT code, and icet 4.0 for the arrangement", "known_error": "In our one test on a magnet of a 4d or 5d metal HSE06's gap was about 2 eV wider than the measured one, and in 44 magnetic insulators of 3d metals it missed by 0.7 eV on average."}, "notes": ["The gap is that of one small arrangement, whose outermost levels may lie on a few atoms, so it can differ in a larger cell.", "HSE06 can hold up the moments of an open d shell, and open a false gap in a compound that is really a metal, or make a real gap far too wide.", "r²SCAN+U can choose the wrong magnetic order for an end member, or give one to a crystal that really has none.", "Spin–orbit coupling is left out, though it is strong on Ru, and can change or remove the moments, and with them the order and any gap.", "The distances are means over each shared site's 6 nearest atoms.", "The formation energy is relative to fcc Sr (ferromagnetic in r²SCAN, unlike the real metal; the moments lower that metal by about 8 meV per Sr atom), hcp Ru, Mo's fitted energy and O₂'s fitted energy."], "caution": "Some of these results are doubtful; see the notes after them.", "values": {"band_gap_eV": 0.65, "mixing_energy_meV_per_atom": -26.8, "interaction_parameter_eV_per_shared_site": -0.537, "formation_energy_eV_per_atom": -2.387, "net_spin_moment_μB_per_atom": 0.0, "mean_sizes_of_spin_moments_in_atomic_spheres_μB": {"Ru": 0.77, "Mo": 0.79}, "density_g_per_cm3": 6.25, "volume_Å3_per_atom": 12.44, "volume_above_vegards_law_percent": -1.0, "mean_nearest_neighbour_distances_Å": {"Mo–O": 1.99, "Ru–O": 2.01}}, "structure": {"cell": {"a": 3.962}, "sites": [["Sr", "1a", 0, 0, 0], [{"Mo": 0.5, "Ru": 0.5}, "1b", 0.5, 0.5, 0.5], ["O", "3c", 0, 0.5, 0.5]], "relaxed_in": "r²SCAN+U", "starting_structure": "one between the relaxed SrMoO3 and SrRuO3, both begun in the structure of SrMoO3, which is a calculated one from the Materials Project"}, "ground_state": {"method": "r²SCAN+U", "program": "dft", "energy_above_hull_meV_per_atom": 74}, "notes_on_the_results": {"notes": ["Those differ slightly, which adds to the error of any difference between the runs, and can by itself fail a check.", "By a learned potential, SrMoO3 would distort in this structure and gain 33 meV per atom. Its energy and volume leave that out, while the alloy's cell was free to distort, so the mixing energy may be too low, and the departure from Vegard's law may be the distortion's.", "By a learned potential, SrRuO3 would distort in this structure and gain 40 meV per atom. Its energy and volume leave that out, while the alloy's cell was free to distort, so the mixing energy may be too low, and the departure from Vegard's law may be the distortion's.", "Among measured and predicted phases the hull is of SrMoO4 (I4_1/a), Sr2RuO4 (Cmce) and Ru, and lies 101 meV per atom below the end members in this structure, from which the mixing energy is taken.", "The cell's spins were started in the antiferromagnetic order that was found for SrMoO3, with its ions' orbitals filled as in the end members. Another cell, which was started in SrRuO3's order, gave a mixing energy of −21.1 meV per atom, at x = 0.5. No other start was tried, so a lower state may exist, and a real alloy's spins may be disordered. The mixing energy is taken from each end member's own lowest state, which for SrRuO3 is ferromagnetic.", "The structure is the supercell's average, in SrMoO3's symmetry, and the atoms lie up to 0.37 Å from its sites. A learned potential took the relaxation's first steps, and DFT finished it."]}, "run_times": {"this_property": ["r²SCAN+U single point, 45 runs: from 3 s (5 atoms, 500 k-points, light settings) to 20 s (10 atoms, 648 k-points, spin-polarised) on 4 vCPUs (AMD EPYC), summing to 5.7 min.", "r²SCAN+U single point, 4 runs (20 atoms, 128 k-points, spin-polarised, light settings): 6 to 16 s each on 16 vCPUs, summing to 36 s.", "r²SCAN+U search for the lowest filling of the orbitals, 4 runs (spin-polarised, light settings): from 4 s to 1.9 min (both of those: 10 atoms, 36 k-points) on 4 vCPUs (AMD EPYC), summing to 2.8 min.", "r²SCAN+U relaxation, 2 runs (5 atoms, spin-polarised, 5 steps): 11 s (686 k-points) and 13 s (588 k-points) on 4 vCPUs (AMD EPYC).", "r²SCAN+U relaxation, 10 runs (spin-polarised): from 8 s (10 atoms, 648 k-points, 4 steps) to 19 s (10 atoms, 700 k-points, 4 steps) on 16 vCPUs (AMD EPYC), summing to 2.1 min.", "r²SCAN+U single point, 9 runs (spin-polarised, light settings): from 3 s (5 atoms, 7×7×7 k-mesh) to 14 s (20 atoms, 108 k-points) on 4 vCPUs (AMD EPYC), summing to 62 s.", "r²SCAN+U single point, 2 runs (spin-polarised): 13 s (20 atoms, 128 k-points, light settings) and 21 s (10 atoms, 1,000 k-points) on 16 vCPUs (AMD EPYC).", "r²SCAN+U relaxation (10 atoms, 300 k-points, spin-polarised, 6 steps): 36 s on 16 vCPUs (AMD EPYC).", "r²SCAN+U single point with band energies (10 atoms, 648 k-points, bands at 165 k-points, spin-polarised): 9 s on 16 vCPUs (AMD EPYC).", "The learned potential PET-MAD, first guess at the structure, which DFT may not use (10 atoms): 14 s on 4 vCPUs (AMD EPYC).", "r²SCAN single point, 11 runs: from 8 s (10 atoms, 72 k-points, spin-polarised) to 20 s (10 atoms, 700 k-points, spin-polarised) on 4 vCPUs (AMD EPYC), summing to 2.2 min.", "r²SCAN single point, 9 runs (spin-polarised): from 6 s (20 atoms, 108 k-points, light settings) to 43 s (40 atoms, 224 k-points) on 16 vCPUs (AMD EPYC), summing to 2.2 min.", "r²SCAN relaxation, 7 runs (spin-polarised): from 10 s (10 atoms, 700 k-points, 4 steps) to 69 s (40 atoms, 224 k-points, 4 steps) on 16 vCPUs (AMD EPYC), summing to 3.1 min.", "r²SCAN single point with band energies (5 atoms, 1,400 k-points, bands at 307 k-points, spin-polarised): 10 s on 16 vCPUs (AMD EPYC).", "The learned potential PET-OMat, relaxations of the shaken end members, with the choice of their supercell (80 atoms): 1.7 min on 4 vCPUs (AMD EPYC).", "icet and the learned potential PET-OMat, search for a special quasirandom structure, and its relaxation to start DFT from (80 atoms): 67 s on 4 vCPUs (AMD EPYC).", "r²SCAN+U relaxation, unconverged, 3 runs (80 atoms, 48 k-points, spin-polarised, 6 steps): 18 to 19 min each on 16 vCPUs (AMD EPYC), summing to 55 min.", "r²SCAN+U relaxation, 2 runs (80 atoms, 48 k-points, spin-polarised, 7 steps): 12 to 13 min each on 16 vCPUs (AMD EPYC).", "r²SCAN+U single point, 2 runs (80 atoms, 5×5×5 k-mesh, spin-polarised): 15 min each on 16 vCPUs (AMD EPYC).", "r²SCAN+U single point with band energies, 2 runs (80 atoms, 5×5×5 k-mesh, spin-polarised): 17 min (bands at 51 k-points) and 23 min (bands at 119 k-points) on 16 vCPUs (AMD EPYC).", "HSE06 single point with band energies (80 atoms, 8 k-points, bands at 3 k-points, spin-polarised): 2.1 h on 32 vCPUs (AMD EPYC).", "PBEsol+U single point, 6 runs (80 atoms, 4 k-points, spin-polarised): 20 to 34 s each on 16 vCPUs (AMD EPYC), summing to 2.7 min.", "PBEsol+U search for the lowest filling of the orbitals (80 atoms, 4 k-points, spin-polarised, light settings): 13 min on 16 vCPUs (AMD EPYC).", "PBEsol+U single point (80 atoms, 4 k-points, spin-polarised): 51 s on 16 vCPUs (AMD EPYC).", "HSE06 single point with band energies (80 atoms, 8 k-points, bands at 3 k-points, spin-polarised): 4.2 min on 32 vCPUs (AMD EPYC).", "Together these used 116 vCPU-hours.", "Its runs, timed or not, include those on its pure end members."]}}